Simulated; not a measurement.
{"formula": "Y3CoB7", "space_group": "Cmcm", "property": "magnetic moments under pressure", "method": {"name": "r²SCAN, from cells of slightly less and more volume with the shape and atoms relaxed, at 0 K", "program": "dft", "known_error": "In our tests of r²SCAN on three strongly magnetic metals, the net moment's fall with pressure was within 12% of the measured one in two of them, but three times too small in YFe₂, and in 29 crystals whose d ln m/d ln V was 1 or more, another meta-GGA found no magnetic order in half, and typically differed by a factor of two in the rest."}, "notes": ["The remaining notes are on the crystal's structure and ground state.", "r²SCAN puts the magnetic metals Cr, Fe and Co too low in energy beside many of their compounds, so one that has been made can seem unstable, most of all where that element is among its competing phases.", "r²SCAN can give a metal moments that are too large, or that the real one lacks, and can choose the wrong order."], "values": {"log_moment_slope_with_log_volume": 5.59, "hydrostatic_bulk_modulus_GPa": 157}, "structure": {"cell": {"a": 3.41, "b": 15.74, "c": 9.336}, "sites": [["Y", "4c", 0, 0.2438, 0.25], ["Y", "8f", 0, 0.1053, 0.5609], ["Co", "4c", 0, 0.0545, 0.25], ["B", "4c", 0, 0.4611, 0.25], ["B", "8f", 0, 0.2724, 0.5332], ["B", "8f", 0, 0.3705, 0.6531], ["B", "8f", 0, 0.4782, 0.5981]], "relaxed_in": "r²SCAN", "starting_structure": "a calculated one from the Alexandria database"}, "ground_state": {"method": "r²SCAN", "program": "dft", "energy_above_hull_meV_per_atom": 44, "magnetic_order": "antiferromagnetic"}, "notes_on_the_results": {"notes": ["With 2% less and more volume (steps of 0.02 in ln V), and the shape and atoms relaxed, in the same magnetic order, the pressure changes by +3.26 and −3.02 GPa, which is a bulk modulus of 157 GPa. Each 1% of volume changes a by 0.38%, b by 0.34% and c by 0.28%.", "The integral of the spin density's size, which is 0.10 μB per atom, changes by −12.24% when squeezed and by +10.13% when stretched, so d ln m/d ln V is 5.59."]}, "run_times": {"this_property": ["r²SCAN relaxation in a fixed cell, 6 runs (22 atoms, 432 k-points, spin-polarised): from 78 s (4 steps) to 4.0 min (5 steps) on 16 vCPUs, summing to 13 min."]}}